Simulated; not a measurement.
{"formula": "Na3InV2O8", "space_group": "C2/m", "property": "Bader charges", "method": {"name": "r²SCAN, with Bader's analysis of the density", "program": "our DFT code", "known_error": "In our tests on over 100 crystals, our DFT code's and VASP's mean charges of an element differed by 0.01 e in the median, and by about 0.3 e at most, in perchlorates, where our DFT code's match a calculation with all the electrons."}, "notes": ["Sites are numbered by element in the order of the structure's list, and are given only where an element's atoms differ by 0.05 e or more.", "A Bader charge is not an oxidation state: in a salt it's usually smaller, and in an alloy it also counts how the atoms share the space.", "Our own script averages the atoms' charges, and gives any maximum of the density on a bond between two like atoms of a non-metal or metalloid to those atoms.", "The remaining notes are on the crystal's structure and ground state.", "In a chromate or an alkali metal's vanadate, the gap in r²SCAN can be too wide, as four were by 15 to 23% in our tests."], "structure": {"cell": {"a": 9.058, "b": 5.784, "c": 7.067, "beta": 90.81}, "sites": [["Na", "2a", 0, 0, 0], ["Na", "4i", 0.3149, 0, 0.7691], ["In", "2c", 0, 0, 0.5], ["V", "4i", 0.3515, 0, 0.2731], ["O", "4i", 0.2344, 0, 0.4599], ["O", "4i", 0.2515, 0, 0.0755], ["O", "8j", 0.0352, 0.2558, 0.7218]], "relaxed_in": "r²SCAN", "starting_structure": "a calculated one, made by putting other elements into a structure from the Materials Project or the Crystallography Open Database and relaxing it with the learned potential PET-OMat"}, "values": {"mean_charges_e": {"Na": 0.89, "In": 2.05, "V": 2.24, "O": -1.15}, "charges_of_unlike_sites_e": {"O1": -1.13, "O2": -1.07, "O3": -1.2}, "mean_basin_volumes_Å3": {"Na": 8.7, "In": 11.6, "V": 7.6, "O": 16.5}}, "ground_state": {"method": "r²SCAN", "program": "our DFT code", "energy_above_hull_meV_per_atom": 0, "magnetic_order": "none"}, "run_times": {"this_property": ["Our DFT code, r²SCAN single point with Bader charges (14 atoms, 192 k-points): 34 s on 4 vCPUs (Intel Xeon)."]}}